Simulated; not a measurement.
{"formula": "MnGa2PuO8", "space_group": "Cmmm", "property": "refractive index and optical absorption", "method": {"name": "r²SCAN by independent particles, moved to HSE06's gap, without excitons, local fields, phonons or spin–orbit coupling", "program": "dft", "known_error": "We have no test on magnets, and in our tests on 54 other crystals with direct gaps over 1.2 eV, it missed the refractive index measured below the gap by 3% on average."}, "notes": ["Spin–orbit coupling, which is left out, splits a partly filled f shell, and may change the gap and this spectrum markedly.", "HSE06 can hold up moments and open a false gap in a compound that is really a metal, as many with one d electron or a mixed valence are.", "The onsets share the error of HSE06's gap. We have no test on such magnets, and in our tests on four magnetic dioxides of actinides HSE06 missed the measured gap by 0.3 eV on average.", "Coordinates of k are in the reciprocal axes of the conventional cell.", "The remaining notes are on the crystal's structure and ground state.", "A partly filled 5f shell has several states in r²SCAN, and a calculation can end in one that is up to 0.1 eV per atom above the lowest, with another gap and another ranking of the magnetic orders.", "r²SCAN puts the filled 5f levels of plutonium too high and the empty ones too low, so the real gap may be much wider than r²SCAN's, as it was by 1.5 to 2 eV in our tests of three dioxides.", "r²SCAN can choose the wrong magnetic order, or give one to a crystal that really has none."], "caution": "Some of these results are doubtful; see the notes after them.", "values": {"refractive_index_at_long_wavelengths": 2.53, "electronic_permittivity": 6.38, "refractive_index_at_589_nm": 2.86, "refractive_index_at_589_nm_by_polarisation": {"along a": 2.8, "along b": 2.57, "along c": 3.16}, "birefringence_at_long_wavelengths": 0.413, "birefringence_at_589_nm": 0.588, "abbe_number": null, "onset_of_direct_absorption_at_1_per_μm_eV": 2.11, "onset_above_band_gap_eV": 0.24, "onset_of_direct_absorption_at_10_per_μm_eV": 2.97, "direct_absorption_at_589_nm_per_μm": 0.91, "efficiency_of_an_ideal_solar_cell_0.5_μm_thick_by_direct_absorption_percent": 17.0}, "structure": {"cell": {"a": 6.438, "b": 6.59, "c": 6.084}, "sites": [["Mn", "2a", 0, 0, 0], ["Ga", "4l", 0, 0.5, 0.2328], ["Pu", "2d", 0, 0, 0.5], ["O", "4g", 0.2967, 0, 0], ["O", "4h", 0.3164, 0, 0.5], ["O", "8n", 0, 0.1916, 0.2318]], "relaxed_in": "r²SCAN", "starting_structure": "a calculated one from the Alexandria database"}, "ground_state": {"method": "r²SCAN", "program": "dft", "energy_above_hull_meV_per_atom": 96, "magnetic_order": "ferromagnetic", "kind_of_order_is_decided_in_this_method": false}, "notes_on_the_results": {"notes": ["Every transition is moved up by 1.22 eV, which makes the least direct gap 2.05 eV, as in HSE06. The band gap in HSE06 is 1.87 eV, and without phonons nothing is absorbed between the two.", "The transition across r²SCAN's least direct gap, at the zone-boundary point k = (0, 1, 0.5), is forbidden or nearly so: its Kane energy 2|p|²/m is under 0.01 eV. The first transition at that point whose mean Kane energy is 1 eV or more lies 1.37 eV higher.", "Some polarisation reaches 1 per μm at 2.07 eV, and at 2.32 eV all of them do, a spread of 0.25 eV. By axis, it is first reached at 2.27 eV along a, 2.07 eV along b and 2.13 eV along c. In between, the strongest absorption falls back to 1.9 per μm, at 2.17 eV.", "Up to 9 eV, the mean ε₂, smoothed by 0.1 eV, has peaks of 6.4 at 4.4 eV, 7.6 at 5.9 eV and 5.2 at 7.0 eV.", "Light of 589 nm lies above the direct gap, so the index there is the real part of a complex one, which we haven't tested and which can change fast with the wavelength. The mean index rises by 0.1348 from 656 to 486 nm, for an Abbe number of 13.8, which doesn't count, since the crystal absorbs at or near those wavelengths.", "Sunlight (AM1.5G) offers 17.7 mA/cm² above the band gap of 1.87 eV, of which a film 500 nm thick on a mirror, with no reflection at its front, absorbs 11.8 by direct transitions. With only the radiative loss of a perfect absorber with that gap, a film's efficiency would be 17.0%. That is as uncertain as the absorption near the edge.", "The shift exceeds the gap that it corrects, so the strength of the absorption near the edge is uncertain. Where that absorption is strong, the index is uncertain too, even at long wavelengths. In a magnet one shift for all transitions is crude, and those within an ion's own shell, which colour many such crystals, are missing. With Pu, spin–orbit coupling could lower the edge by anything from almost nothing to about 1.2 eV, and no value from this spectrum is corrected for that. If p, d or f levels of Pu form a band edge, spin–orbit coupling mixes them, which can brighten a weak or forbidden transition, though not one that parity forbids, and can shrink the spread between polarisations. r²SCAN misplaces the f levels of Pu, so the transitions from or to them are unreliable.", "The remaining notes are on the crystal's structure and ground state.", "The ground state's moments on plutonium are the spins alone, without the orbital moments that spin–orbit coupling brings. The real moments on plutonium, and their order, may be quite different, or they may vanish.", "The magnetic order is undecided, since the lowest states are too close to rank with confidence.", "The gap depends on the order: in r²SCAN and on the same k-points, another state, with opposed spins and no net moment, has a gap that is 0.23 eV wider."]}, "run_times": {"this_property": ["HSE06 single point with band energies, 2 runs (12 atoms, 64 k-points, bands at 1 k-point, spin-polarised): 93 s to 1.8 min each on 16 vCPUs.", "PBEsol+U single point, 10 runs (12 atoms, 32 k-points, spin-polarised): 11 to 77 s each on 4 vCPUs (Intel Xeon), summing to 4.6 min.", "PBEsol+U search for the lowest filling of the orbitals (12 atoms, 32 k-points, spin-polarised, light settings): 2.1 min on 4 vCPUs (Intel Xeon).", "r²SCAN single point with independent-particle optics, 2 runs (12 atoms, 320 k-points, spin-polarised): 87 s (1 k-point for the optics, 33 empty bands) and 29 min (49 empty bands, k·p interpolation between the k-points) on 4 vCPUs (Intel Xeon).", "Together these used 3.4 vCPU-hours."]}}